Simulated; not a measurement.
{"formula": "Ca3Pd2Sb2", "space_group": "Pbcm", "property": "Bader charges", "method": {"name": "r²SCAN, with Bader's analysis of the density", "program": "our DFT code", "known_error": "In our tests on over 100 crystals, our DFT code's and VASP's mean charges of an element differed by 0.01 e in the median, and by about 0.3 e at most, in perchlorates, where our DFT code's match a calculation with all the electrons."}, "notes": ["Sites are numbered by element in the order of the structure's list, and are given only where an element's atoms differ by 0.05 e or more.", "A Bader charge is not an oxidation state: in a salt it's usually smaller, and in an alloy it also counts how the atoms share the space.", "Our own script averages the atoms' charges, and gives any maximum of the density on a bond between two like atoms of a non-metal or metalloid to those atoms.", "Electrons between the atoms, as in an electride, count as an atom's unless the density has a maximum there.", "The values leave out spin–orbit coupling."], "caution": "The crystal's structure or ground state is in some doubt; see the notes after the results.", "values": {"mean_charges_e": {"Ca": 1.38, "Pd": -0.93, "Sb": -1.14}, "charges_of_unlike_sites_e": {"Sb1": -0.91, "Sb2": -1.37}, "mean_basin_volumes_Å3": {"Ca": 14.8, "Pd": 26.1, "Sb": 36.9}}, "structure": {"cell": {"a": 5.765, "b": 8.535, "c": 13.853}, "sites": [["Ca", "4d", 0.1456, 0.2372, 0.25], ["Ca", "8e", 0.3532, 0.6026, 0.0995], ["Pd", "8e", 0.1141, 0.5423, 0.5892], ["Sb", "4c", 0.1853, 0.25, 0], ["Sb", "4d", 0.3547, 0.8895, 0.25]], "relaxed_in": "r²SCAN", "starting_structure": "a calculated one from the Alexandria database"}, "ground_state": {"method": "r²SCAN", "program": "our DFT code", "energy_above_hull_meV_per_atom": 6, "magnetic_order": "none"}, "notes_on_the_results": {"notes": ["The remaining notes are on the crystal's structure and ground state.", "The ground state's bands, in r²SCAN, touch or overlap only slightly, and that functional can close a real gap."]}, "run_times": {"this_property": ["Our DFT code, r²SCAN single point with Bader charges (28 atoms, 140 k-points): 80 s on 16 vCPUs (Intel Xeon)."]}}